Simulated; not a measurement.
{"formula": "Cu2SiSe2S", "space_group": "Cmc2_1", "property": "spin–orbit splittings at the band edges", "method": {"name": "r²SCAN with spin–orbit coupling", "program": "dft", "known_error": "In our tests on 11 semiconductors with no atom heavier than tellurium, r²SCAN's split-off energies were typically 5% under the measured ones (in Carrier and Wei, arXiv:cond-mat/0403409), while its gaps are usually too narrow, and its spin splittings have had only one test against measurement (Sakano et al., arXiv:1205.3005)."}, "notes": ["The bands, and so the gap, were made self-consistent with spin–orbit coupling, with no atom moved.", "Coordinates of k are in the reciprocal axes of the conventional cell.", "The remaining notes are on the crystal's structure and ground state.", "r²SCAN puts Cu's and Ag's filled d levels too high, so such a compound's gap is typically 0.6 to 1.1 eV too narrow, and can close."], "caution": "Some of these results are doubtful; see the notes after them.", "structure": {"cell": {"a": 11.426, "b": 6.575, "c": 6.224}, "sites": [["Cu", "8b", 0.1507, 0.1731, 0], ["Si", "4a", 0, 0.3394, 0.4856], ["Se", "8b", 0.1636, 0.1768, 0.3826], ["S", "4a", 0, 0.3485, 0.8522]], "relaxed_in": "r²SCAN", "starting_structure": "a calculated one, made by putting other elements into a structure from the Materials Project or the Crystallography Open Database and relaxing it with the learned potential PET-OMat"}, "values": {"r²SCAN_gap_without_the_coupling_eV": 1.11, "r²SCAN_gap_with_the_coupling_eV": 1.1, "valence_top_at": "near k = (0.99, 0.27, 0)", "conduction_bottom_at": "near k = (0.01, 0, 0)", "valence_spin_splitting_meV": 13, "conduction_spin_splitting_meV": 2, "conduction_spin_splitting_coefficient_α_eV_Å": 0.16}, "ground_state": {"method": "r²SCAN", "program": "dft", "energy_above_hull_meV_per_atom": 32, "magnetic_order": "none"}, "notes_on_the_results": {"notes": ["r²SCAN's gap with the coupling, 1.10 eV, is well under HSE06's with spin–orbit coupling, 1.88, which can make the spin splittings many times too large.", "Without the coupling, neither edge is a threefold level that lies clear of the other bands, so no split-off energy is given.", "Spins at the valence edge: the band's two branches lie 13 meV apart, with their spins along [1 0 0]. The edge is a valley away from the k-points at which time reversal makes them meet, so it has no Rashba coefficient. Of such points the band comes nearest to the edge at the zone-boundary point k = (1, 0, 0), 106 meV lower, near which its branches part by 2αk, with α of 0.06 eV Å across [0 0 1] and next to nothing along it.", "Spins at the conduction edge: the band's two branches lie 1.9 meV apart. The edge lies 0.006 Å⁻¹ from Γ, where time reversal makes them meet, and under 1 meV lower than the band there. Near Γ they part by 2αk, with a linear coefficient α of 0.16 eV Å along [1 0 0], 0.07 along [0 1 0], and next to nothing at right angles to both. The spins circle round the point at right angles to k, in Rashba's pattern. Their component along any one axis makes up at most 84% of their squared length, with each direction of k weighted by its splitting squared.", "The remaining notes are on the crystal's structure and ground state.", "Another structure of this formula, one from our own calculations in space group Cc, lies 22 meV per atom below the crystal."]}, "run_times": {"this_property": ["r²SCAN+SOC single point with band energies (12 atoms, 48 k-points, with a search for the band edges): 4.4 min on 16 vCPUs (Intel Xeon)."]}}